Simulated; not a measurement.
{"formula": "Au5Zn3", "space_group": "Immm", "property": "orbital make-up of the electronic states", "method": {"name": "r²SCAN, with Löwdin's projections of the states", "program": "our DFT code", "known_error": "In our tests on 61 crystals, our DFT code and VASP agreed within 0.05 eV on a centre and 1 point on a share nine times in ten, but another choice of orbitals often changes a share by 10 to 60% of itself, and typically moves a centre by 0.1 eV, or by 0.3 for an early metal's d and 0.7 for a metal's p."}, "notes": ["Our DFT code projects the states on free atoms' orbitals, made orthogonal by Löwdin's method, and our own script averages over energy, so counts and shares are approximate.", "A shell's centre is the mean energy of the middle 80% of its filled states, over all its element's atoms, and its marks are the means around their 10% and 90% points. Its count includes its share of the bonds, so a formally empty shell has one too.", "In our tests against measurement (in arXiv:1505.05245 and arXiv:2007.11150), r²SCAN put the d states of Zn and Cd 1.6 to 3.2 eV too high.", "Energies are from the Fermi level, and states are counted down to −12 eV, or −17 for Zn 3d. A shell may have gaps between its marks, so its centre is a mean and needn't be a level. Weight in a distant band can pull a mark far out, and the centre too.", "Densities of states are of both spins, and are converged to about 5%, except beside narrow peaks and in dips. Those at the Fermi level are averaged over about 0.1 eV, so beside a steep edge they take in its tail.", "These states are calculated without spin–orbit coupling, which would split Au 5d."], "caution": "Some of these results are doubtful; see the notes after them.", "structure": {"cell": {"a": 3.623, "b": 4.229, "c": 16.896}, "sites": [["Au", "2a", 0, 0, 0], ["Au", "4i", 0, 0, 0.2426], ["Au", "4j", 0.5, 0, 0.382], ["Zn", "2c", 0.5, 0.5, 0], ["Zn", "4j", 0.5, 0, 0.1257]], "relaxed_in": "r²SCAN", "starting_structure": "a calculated one from the Alexandria database"}, "values": {"filled_shells": {"Au 5d": {"electrons_per_atom": 9.8, "centre_eV": -4.92, "lower_mark_eV": -6.9, "upper_mark_eV": -3.2}, "Zn 3d": {"electrons_per_atom": 10.0, "centre_eV": -7.87, "lower_mark_eV": -8.2, "upper_mark_eV": -6.8}}, "states_at_the_fermi_level_per_eV_per_atom": 0.27, "mean_states_per_eV_per_atom_in_ranges_from_the_fermi_level": {"−1.5 to 0 eV": 0.25, "−0.3 to 0 eV": 0.28, "0 to 0.3 eV": 0.26, "0 to 1.5 eV": 0.24}, "shares_at_the_fermi_level_percent": {"Au 5d": 18, "Zn 3d": 1, "the rest": 81}, "states_at_the_fermi_level_per_eV_per_atom_of_its_element": {"Au 5d": 0.077, "Zn 3d": 0.005}}, "ground_state": {"method": "r²SCAN", "program": "our DFT code", "energy_above_hull_meV_per_atom": 19, "magnetic_order": "none"}, "notes_on_the_results": {"notes": ["Within 1.5 eV of the Fermi level the density of states, per eV and atom and averaged over about 0.1 eV, is highest (0.28) at −0.35 eV. Within 1.5 eV of the Fermi level it is lowest (0.21) at +1.35 eV.", "The rest of the states lies in shells that aren't named, such as most elements' outer s, or in no orbital, as between the atoms. At the Fermi level it is so large that the named shells are a poor description. Most metals' empty p shells aren't projected on, so their neighbours' counts and shares take in part of that weight.", "The remaining notes are on the crystal's structure and ground state.", "The crystal lies 19 meV per atom above another structure of this formula, one from the Materials Project in space group Ibam."]}, "run_times": {"this_property": ["Our DFT code, r²SCAN single point with density of states (8 atoms, 10×10×10 k-mesh, 19×19×19 k-mesh for the density of states): 30 s on 16 vCPUs (AMD EPYC)."]}}